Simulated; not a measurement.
{"formula": "Mg2PdIn2", "space_group": "I4_1/amd", "property": "Bader charges", "method": {"name": "r²SCAN, with Bader's analysis of the density", "program": "our DFT code", "known_error": "In our tests on over 100 crystals, our DFT code's and VASP's mean charges of an element differed by 0.01 e in the median, and by about 0.3 e at most, in perchlorates, where our DFT code's match a calculation with all the electrons."}, "notes": ["A Bader charge is not an oxidation state: in a salt it's usually smaller, and in an alloy it also counts how the atoms share the space.", "Our own script averages the atoms' charges, and gives any maximum of the density on a bond between two like atoms of a non-metal or metalloid to those atoms.", "Electrons between the atoms, as in an electride, count as an atom's unless the density has a maximum there."], "structure": {"origin_choice": 2, "cell": {"a": 4.486, "c": 21.594}, "sites": [["Mg", "8e", 0, 0.25, 0.1956], ["Pd", "4a", 0, 0.75, 0.125], ["In", "8e", 0, 0.25, 0.0517]], "relaxed_in": "r²SCAN", "starting_structure": "a calculated one from the Alexandria database"}, "values": {"mean_charges_e": {"Mg": 1.47, "Pd": -1.61, "In": -0.66}, "mean_basin_volumes_Å3": {"Mg": 7.8, "Pd": 28.8, "In": 32.1}}, "ground_state": {"method": "r²SCAN", "program": "our DFT code", "energy_above_hull_meV_per_atom": 59, "magnetic_order": "none"}, "run_times": {"this_property": ["Our DFT code, r²SCAN single point with Bader charges (10 atoms, 512 k-points): 27 s on 4 vCPUs (Intel Xeon)."]}}